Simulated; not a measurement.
{"formula": "Li6NBr3", "space_group": "P2_1/c", "property": "relaxed structure and formation energy", "method": {"name": "r²SCAN", "program": "dft", "known_error": "On compounds other than oxides and halides in our tests, it missed measured formation enthalpies by 0.06 eV per atom and volumes by 1.6% on average. Its competing phases and elements may have used any of our builds. Put on one zero, their energies agreed within 0.13 meV per atom in nine of ten, but about one magnetic run in fifty ended in another state."}, "notes": ["A learned potential took the relaxation's first steps, and DFT finished it. No distortion of lower symmetry was looked for, except any that an order of spins or orbitals brings, so the crystal may be unstable against one.", "The hull is built from a list of measured and predicted phases of these elements, in the same method. Most of those were relaxed by a learned potential and then loosely by DFT, which in a few left the potential's cell as it was.", "A label such as Li1 counts that element's sites, in the structure's order.", "The formation energy is relative to bcc Li, N₂ molecules and solid Br₂.", "A real form can lie above another if it is made at high pressure or temperature. DFT can also misrank two forms, as r²SCAN puts rutile above anatase, and hcp Co above bcc.", "The gap in r²SCAN is typically 20 to 30% too narrow, by our tests."], "values": {"formation_energy_eV_per_atom": -1.226, "energy_above_hull_meV_per_atom": 17, "cohesive_energy_eV_per_atom": 3.05, "band_gap_eV": 2.89, "gap_is_direct": true, "least_direct_gap_eV": 2.89, "density_g_per_cm3": 2.77, "volume_Å3_per_atom": 17.73, "magnetic_order": "none", "dimensions_of_bonding": 3, "is_polar": false, "nearest_neighbours_Å": {"Li–N": 1.91, "Li–Br": 2.61}, "neighbours": {"Li1": "1 N at 1.93 Å, 3 Br (1 at 2.61, 1 at 2.79 and 1 at 2.88 Å) and 4 Li at 2.63 to 2.79 Å", "Li2": "1 N at 1.91 Å, 4 Br (2 at 2.63 to 2.67 and 2 at 2.99 to 3.32 Å) and 4 Li at 2.63 to 2.79 Å [1 more Br at 3.81 Å]", "Li3": "1 N at 1.92 Å, 3 Br (1 at 2.64, 1 at 2.70 and 1 at 2.85 Å) and 4 Li (2 at 2.70, 1 at 2.72 and 1 at 2.74 Å)", "N": "6 Li (2 at 1.91, 2 at 1.92 and 2 at 1.93 Å)", "Br1": "6 Li (2 at 2.63, 2 at 2.79 and 2 at 2.85 Å)", "Br2": "7 Li at 2.61 to 3.32 Å"}, "lowest_mixture_of_other_formulas": [{"formula": "Li5NBr2", "space_group": "Immm", "share_of_atoms": 0.8, "formation_energy_eV_per_atom": -1.119, "structure_is_from": "the Materials Project"}, {"formula": "LiBr", "space_group": "P6_3mc", "share_of_atoms": 0.2, "formation_energy_eV_per_atom": -1.743, "structure_is_from": "the Materials Project"}], "energy_above_that_mixture_meV_per_atom": 17}, "measured": ["Measured on Li6Br3N (Fm-3m): volume 17.59 Å³/atom (diffraction)."], "structure": {"cell": {"a": 6.197, "b": 6.34, "c": 10.933, "beta": 124.35}, "sites": [["Li", "4e", 0.0793, 0.2359, 0.9207], ["Li", "4e", 0.2308, 0.6611, 0.4727], ["Li", "4e", 0.2909, 0.0768, 0.1953], ["N", "2a", 0, 0, 0], ["Br", "2d", 0.5, 0, 0.5], ["Br", "4e", 0.256, 0.0192, 0.7607]], "relaxed_in": "r²SCAN", "before_relaxation": {"source": "a calculated one from the Materials Project", "space_group": "P2_1/c", "cell": {"a": 6.189, "b": 6.314, "c": 10.845, "beta": 124.44}, "sites": [["Li", "4e", 0.086, 0.2342, 0.9215], ["Li", "4e", 0.2152, 0.6689, 0.4645], ["Li", "4e", 0.2989, 0.0706, 0.1974], ["N", "2a", 0, 0, 0], ["Br", "2d", 0.5, 0, 0.5], ["Br", "4e", 0.2495, 0.0206, 0.7575]]}}, "notes_on_the_results": {"notes": ["Through its 1 N and 3 Br, Li1 shares edges with 5 Li, and corners with 12 Li (Li–N/Br–Li 89 to 180°). Through its 1 N and 4 Br, Li2 shares edges with 8 Li, and corners with 12 Li (Li–N/Br–Li 93 to 180°). Through its 1 N and 3 Br, Li3 shares edges with 4 Li, and corners with 14 Li (Li–N/Br–Li 89 to 180°).", "Another structure of this formula, one from the Materials Project in space group Ibca, lies 9 meV per atom below the crystal. That structure has a formation energy of −1.236 eV per atom and 18.5 Å³ per atom, and is listed with 80 atoms in its primitive cell. On its own mesh of k-points, that structure's gap is 2.9 eV in r²SCAN. The Materials Project or the COD lists a sample in that space group.", "The LiBr in the mixture lies 7 meV per atom below its usual form, which is in space group Fm-3m (COD 9008664).", "The relaxed crystal is itself among the listed phases, one from the Materials Project, and the Materials Project or the COD lists a sample in its space group.", "No moments survive from a start with parallel spins.", "The band gap is direct, at Γ."]}, "run_times": {"relaxation_and_ground_state": ["r²SCAN single point (20 atoms, 36 k-points, spin-polarised): 12 s on 4 vCPUs (AMD EPYC).", "r²SCAN single point (20 atoms, 96 k-points): 8 s on 16 vCPUs (AMD EPYC).", "r²SCAN relaxation (20 atoms, 36 k-points, 6 steps): 9 s on 16 vCPUs (AMD EPYC).", "r²SCAN single point with band energies (20 atoms, 24 k-points, bands at 84 k-points): 8 s on 16 vCPUs (AMD EPYC).", "r²SCAN single point with band energies (20 atoms, 24 k-points, bands at 5 k-points): 9 s on 4 vCPUs (AMD EPYC).", "Together these used 8.1 vCPU-minutes."]}}